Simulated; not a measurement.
{"formula": "MnHf4(PO4)6", "space_group": "R-3", "property": "electric field gradients and quadrupole couplings", "method": {"name": "r²SCAN+U (U = 1.7 eV on Mn)", "program": "dft", "known_error": "In our tests on 74 crystals, none a known magnet or with a U, 83 quadrupole couplings lay typically 10% from the measured ones, but small ones can be far off, and in four salts with nearly degenerate d orbitals Fe's Mössbauer splittings were mostly 1.6 to 3 times too large."}, "notes": ["The gradients are for atoms at rest. Vzz is the tensor's principal value of largest size. A coupling is the size of eQVzz/h, for the isotope's tabulated quadrupole moment Q (Stone, IAEA, INDC(NDS)-0833, 2021). A site's number counts its element's sites in the structure's order.", "Spin–orbit coupling is left out, which can move the gradients at and beside Hf. In our tests it moved some heavy elements' by next to nothing, and Bi's in Bi₂Se₃ by over half.", "The gradients are those of the magnetic state, whose order, uneven filling of the orbitals or slight distortion can give a site a gradient or an asymmetry that the structure's symmetry forbids. Where it makes a site's atoms differ, the largest is given. An NQR line leaves out the hyperfine field of that order, which would split it.", "The remaining notes are on the crystal's structure and ground state.", "In our tests on oxides of divalent Mn or Ni, the gap in r²SCAN with a U was mostly too narrow, by up to 1.8 eV.", "r²SCAN+U can choose the wrong magnetic order, or give one to a crystal that really has none."], "caution": "The crystal's structure or ground state is in some doubt; see the notes after the results.", "values": {"sites": {"Mn": {"Vzz_1e21_V_per_m2": -3.59, "asymmetry": 0.0, "Vzz_axis": "along c", "isotope": "55Mn", "quadrupole_coupling_size_MHz": 28.6, "highest_NQR_line_MHz": 8.59}, "Hf1": {"Vzz_1e21_V_per_m2": -7.62, "asymmetry": 0.0, "isotope": "177Hf", "quadrupole_coupling_size_MHz": 621, "highest_NQR_line_MHz": 133}, "Hf2": {"Vzz_1e21_V_per_m2": 11.1, "asymmetry": 0.0, "isotope": "177Hf", "quadrupole_coupling_size_MHz": 901, "highest_NQR_line_MHz": 193}, "P": {"Vzz_1e21_V_per_m2": -1.59, "asymmetry": 0.52}, "O1": {"Vzz_1e21_V_per_m2": 9.6, "asymmetry": 0.03, "isotope": "17O", "quadrupole_coupling_size_MHz": 5.94, "highest_NQR_line_MHz": 1.78}, "O2": {"Vzz_1e21_V_per_m2": 9.28, "asymmetry": 0.07, "isotope": "17O", "quadrupole_coupling_size_MHz": 5.74, "highest_NQR_line_MHz": 1.72}, "O3": {"Vzz_1e21_V_per_m2": 9.47, "asymmetry": 0.08, "isotope": "17O", "quadrupole_coupling_size_MHz": 5.86, "highest_NQR_line_MHz": 1.76}, "O4": {"Vzz_1e21_V_per_m2": 9.4, "asymmetry": 0.55, "isotope": "17O", "quadrupole_coupling_size_MHz": 5.82, "highest_NQR_line_MHz": 1.66}}}, "structure": {"cell": {"a": 8.858, "c": 21.72}, "sites": [["Mn", "3a", 0, 0, 0], ["Hf", "6c", 0, 0, 0.1468], ["Hf", "6c", 0, 0, 0.3658], ["P", "18f", 0.0118, 0.295, 0.7462], ["O", "18f", 0.0157, 0.199, 0.8046], ["O", "18f", 0.0209, 0.2041, 0.4159], ["O", "18f", 0.0173, 0.1984, 0.6894], ["O", "18f", 0.0285, 0.8424, 0.9222]], "relaxed_in": "r²SCAN+U (U = 1.7 eV on Mn)", "starting_structure": "a guess, made by putting other elements into another crystal's structure, and relaxing or resizing it with learned potentials"}, "ground_state": {"method": "r²SCAN+U", "program": "dft", "energy_above_hull_meV_per_atom": 0, "magnetic_order": "ferromagnetic", "kind_of_order_is_decided_in_this_method": false}, "notes_on_the_results": {"notes": ["By Löwdin's projections, Mn's d orbitals hold 5.16 electrons, and dxy + dx²−y² − (dxz + dyz)/2 − dz² is −0.01, with z along the axis of Vzz. These counts move charge from anions to cations, so they compare only between sites with like neighbours, and to about 0.03 electron. A positive imbalance makes Vzz more positive, but uneven p orbitals, which aren't counted, often outweigh it.", "The remaining notes are on the crystal's structure and ground state.", "The magnetic order is undecided, since the lowest states are too close to rank with confidence. The spins lie 8.9 Å or more apart and hardly couple, so they would be paramagnetic at all but the lowest temperatures.", "The gap depends on the order: in r²SCAN+U and on the same k-points, another state, with opposed spins and no net moment, has a gap that is 0.05 eV wider."]}, "run_times": {"this_property": ["r²SCAN+U single point with electric field gradients (35 atoms, 98 k-points, spin-polarised): 48 s on 16 vCPUs (AMD EPYC).", "r²SCAN+U single point (35 atoms, 98 k-points, spin-polarised): 71 s on 16 vCPUs (AMD EPYC).", "Together these used 32 vCPU-minutes."]}}